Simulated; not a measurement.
{"formula": "MoSe2", "space_group": "P6_3/mmc", "property": "an insulator's gap by self-consistent GW, with excitons in the screening", "method": {"name": "QSGW with the vertex, starting from the crystal as relaxed in r²SCAN+rVV10", "program": "VASP 6.6.1; our DFT code", "as_run": ["QSGW with the vertex, by VASP on top of our DFT code's G₀W₀, on the structure that r²SCAN+rVV10 relaxed in our DFT code, without spin–orbit coupling or phonons. Starting from HSE06, the levels and orbitals are iterated in both G and the screening, first plainly and then with the attraction between electrons and holes in the screening."], "by_quantity": ["band gap, least direct gap: QSGW with the vertex"], "in_general": "Quasiparticle self-consistent GW, with a vertex that adds the attraction between electrons and holes to its screening, and so removes most of plain QSGW's excess. A like method missed measured gaps by 0.3 eV on average over 101 crystals (Großmann and colleagues, 2025). Spin–orbit coupling and phonons, which both narrow gaps, are left out. Our DFT code calculates the first step and VASP the further cycles. Our own scripts extrapolate the first step in plane waves and k-points, add the cycles' change, corrected for their coarse mesh, and interpolate onto denser bands."}, "notes": ["QSGW with the vertex, by VASP on top of our DFT code's G₀W₀, on the structure that r²SCAN+rVV10 relaxed in our DFT code, without spin–orbit coupling or phonons. Starting from HSE06, the levels and orbitals are iterated in both G and the screening, first plainly and then with the attraction between electrons and holes in the screening.", "The attraction between electrons and holes makes the electrons screen more strongly, and that is what narrows the gap."], "values": {"band_gap_by_QSGW_with_the_vertex_in_eV": 1.33, "least_direct_gap_by_QSGW_with_the_vertex_in_eV": 1.7}, "structure": {"cell": {"a": 3.305, "c": 13.092}, "sites": [["Mo", "2c", "1/3", "2/3", 0.25], ["Se", "4f", "1/3", "2/3", 0.6234]], "relaxed_in": "r²SCAN+rVV10", "starting_structure": "a calculated one from the Materials Project"}, "notes_on_the_results": {"notes": ["Band gap by QSGW with the vertex: 1.33 eV, indirect, from Γ to a point near k = (0.18, 0.18, 0). The least direct gap is 1.70 eV, at K. Here k is in the reciprocal axes of the conventional cell.", "Between the two edge states HSE06 gives a gap of 1.39 eV, one step of GW from it gives 1.39, QSGW gives 1.42 and QSGW with the vertex gives 1.33."], "on_the_method": {"caveats": ["The vertex's step is from 24 k-points, with 18 filled bands and 23 empty ones. The numerical error is about ±0.20 eV, its largest part from the wide broadening with which the cycles were run."], "uncertainty_of_the_calculation": {"band gap": "0.2 eV"}}}, "run_times": {"this_calculation": ["Our DFT code, G₀W₀@HSE06 quasiparticle energies with their ground state (6 atoms, 98 k-points, 327 bands, 100 eV screening cutoff): 8.5 min on 16 vCPUs (Intel Xeon).", "Our DFT code, G₀W₀@HSE06 quasiparticle energies with their ground state (6 atoms, 243 k-points, 327 bands, 100 eV screening cutoff): 50 min on 60 vCPUs (AMD EPYC).", "Our DFT code, G₀W₀@r²SCAN quasiparticle energies with their ground state, 4 runs (6 atoms, 9 k-points): from 12 s (349 bands, 105 eV screening cutoff) to 3.3 min (1,225 bands, 260 eV screening cutoff) on 4 vCPUs, summing to 5.5 min.", "Our DFT code, r²SCAN+rVV10 single point with band energies, 2 runs (6 atoms, 300 k-points): 9 s (bands at 37 k-points) and 11 s (bands at 3 k-points) on 4 vCPUs (Intel Xeon)."]}}